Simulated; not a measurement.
{"formula": "C14H20MnN2O10", "space_group": "P-1", "property": "effective masses", "method": {"name": "r²SCAN+rVV10 without spin–orbit coupling or phonons, as the bare bands' conductivity masses, averaged over each edge's carriers at 300 K", "program": "The DFT code and BoltzTraP2 26.3.1"}, "notes": ["A carrier's mass is the harmonic mean over directions.", "The distance to the next band is the least at one k-point, among the states within 0.1 eV of the edge.", "A density-of-states mass is that of one band with both spins which would hold as many carriers.", "The moments are held in their order, which a real crystal may have lost at 300 K. Another order, even of nearly the same energy, can halve or double a heavy mass.", "Values are capped at 50 mₑ. A heavier mass is only rough, and the interpolation's noise can make it far too light.", "Coordinates of k are in the reciprocal axes of the conventional cell.", "The remaining notes are on the crystal's structure and ground state.", "Without a U, the gap in r²SCAN+rVV10 of a compound with moments on an open d shell can be several times too narrow.", "r²SCAN+rVV10 can choose the wrong magnetic order, or give one to a crystal that really has none."], "caution": "Some of these results are doubtful; see the notes after them.", "values": {"electron_mass_mₑ": 3.4, "electron_masses_by_direction_mₑ": {"at 10° from a": 1.5, "at 12° from [011]": 5.6, "at 12° from [01−1]": 22}, "electron_density_of_states_mass_mₑ": 2.9, "effective_density_of_conduction_states_at_300_K_per_cm3": 1.3e+20, "conduction_bottom_at": "zone-boundary point k = (0.5, −0.5, 0)", "distance_to_the_next_conduction_band_of_its_spin_eV": 0.02, "distance_to_the_conduction_bottom_of_the_other_spin_eV": 0.05, "hole_mass_mₑ": 16, "hole_masses_by_direction_mₑ": {"at 2° from a": 6.4, "at 13° from c": 41, "at 5° from the normal to the ac plane": "over 50"}, "hole_density_of_states_mass_mₑ": 7.9, "effective_density_of_valence_states_at_300_K_per_cm3": 5.6e+20, "valence_top_at": "zone-boundary point k = (0, 0, 0.5)", "distance_to_the_next_valence_band_of_its_spin_eV": 0.01, "distance_to_the_valence_top_of_the_other_spin_eV": 1.62}, "structure": {"cell": {"a": 5.345, "b": 8.487, "c": 9.933, "alpha": 105.63, "beta": 99.94, "gamma": 103.32}, "sites": [["N", "2i", 0.1396, 0.2749, 0.6188], ["H", "2i", 0.193, 0.2557, 0.8261], ["H", "2i", 0.1869, 0.3509, 0.1266], ["H", "2i", 0.225, 0.8344, 0.3533], ["H", "2i", 0.2637, 0.7905, 0.0615], ["H", "2i", 0.3254, 0.2517, 0.3108], ["H", "2i", 0.4214, 0.3116, 0.0548], ["H", "2i", 0.4338, 0.9657, 0.6188], ["H", "2i", 0.4607, 0.3986, 0.7989], ["H", "2i", 0.4804, 0.9684, 0.1388], ["H", "2i", 0.4986, 0.3765, 0.5784], ["Mn", "1a", 0, 0, 0], ["C", "2i", 0.0736, 0.8694, 0.6804], ["C", "2i", 0.1179, 0.8197, 0.4344], ["C", "2i", 0.1301, 0.4973, 0.84], ["C", "2i", 0.1968, 0.2307, 0.3811], ["C", "2i", 0.2273, 0.891, 0.5793], ["C", "2i", 0.2451, 0.3531, 0.7745], ["C", "2i", 0.294, 0.3004, 0.5273], ["O", "2i", 0.09, 0.5016, 0.226], ["O", "2i", 0.1752, 0.9379, 0.8167], ["O", "2i", 0.2533, 0.2575, 0.0741], ["O", "2i", 0.2712, 0.6009, 0.9606], ["O", "2i", 0.2898, 0.9099, 0.1217]], "relaxed_in": "r²SCAN+rVV10", "starting_structure": "a measured one from the Crystallography Open Database"}, "ground_state": {"method": "r²SCAN+rVV10", "program": "dft", "energy_above_hull_meV_per_atom": 147, "magnetic_order": "ferromagnetic", "kind_of_order_is_decided_in_this_method": false}, "notes_on_the_results": {"notes": ["Holes, whose edge lies at the zone-boundary point k = (0, 0, 0.5): 6.42 mₑ at 2° from a, 40.7 at 13° from c and 310 at 5° from the normal to the ac plane, with a harmonic mean of 16.3. Their density-of-states mass, that of one band with both spins which would hold as many carriers as all their valleys do, is 7.88 mₑ. At the edge's own wavevector, the next band of its spin lies 0.10 eV lower. Among the states within 0.1 eV of the edge, that vertical distance falls to about 0.01 eV. The other spin's edge lies about 1.62 eV lower.", "The gap of these bands, 2.07 eV, is well under HSE06's, 3.74, so their edges may be other states than the real ones, or have other shapes.", "The remaining notes are on the crystal's structure and ground state.", "Its volume ends 7% smaller and its cell's b ends 6% shorter than in the measured structure from which it began. The calculation leaves out thermal and zero-point expansion.", "The magnetic order is undecided, since the lowest states are too close to rank with confidence.", "The gap depends on the order: in r²SCAN+rVV10 and on the same k-points, another state, with opposed spins and no net moment, has a gap that is 0.11 eV wider."], "on_the_method": {"known_error": "We have no test on magnets or on crystals of molecules or on bands as narrow as its electrons' and holes', whose masses depend strongly on the functional, and whose real carriers often hop as small polarons."}}, "run_times": {"this_property": ["r²SCAN+rVV10 single point with band energies, 6 runs (47 atoms, 128 k-points, spin-polarised): from 32 s (bands at 1 k-point) to 89 s (bands at 320 k-points) on 16 vCPUs (AMD EPYC), summing to 6.0 min.", "BoltzTraP2, band interpolation and Boltzmann transport (47 atoms, 8 bands, 555 irreducible k-points): 9 s on 4 vCPUs (AMD EPYC).", "Together these used 97 vCPU-minutes."]}}